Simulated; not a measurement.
{"formula": "InGa3P4", "space_group": "P-43m", "property": "point defect", "of": {"defect": "Mg on In's site"}, "method": {"name": "DD-RSH-CAM supercell at one k-point, with the atoms held where r²SCAN left them after a search in PBEsol, and corrected for its size", "program": "VASP 6.6.1, with our DFT code for the band gap and the permittivities, and pydefect 0.10.1 for the correction", "known_error": "Four deep acceptors' levels were 0.4 to 1.2 eV deeper than measured."}, "notes": ["Only the nearest neighbours are listed, so longer bonds may be left out.", "A shallow level's depth isn't the hybrid's own, since the model takes its mass and permittivity from the study in r²SCAN.", "The remaining notes are on the crystal's structure and ground state.", "The gap in r²SCAN is typically 20 to 30% too narrow, by our tests."], "caution": "Some of these results are doubtful; see the notes after them.", "structure": {"cell": {"a": 5.566}, "sites": [["In", "1a", 0, 0, 0], ["Ga", "3c", 0, 0.5, 0.5], ["P", "4e", 0.2602, 0.2602, 0.2602]], "relaxed_in": "r²SCAN", "starting_structure": "an ordered model of a disordered alloy, made by putting other elements into a structure from the Materials Project or the Crystallography Open Database and relaxing it with the learned potential PET-OMat"}, "values": {"host_band_gap_eV": 2.15, "stable_charges": [0, -1], "transition_levels": [{"charges": "0/-1", "above_valence_band_eV": 0.06, "below_conduction_band_eV": 2.09, "kind": "shallow acceptor"}]}, "ground_state": {"method": "r²SCAN", "program": "our DFT code", "energy_above_hull_meV_per_atom": 25, "magnetic_order": "none"}, "repeats": [{"of": "the study of a defect in DD-RSH-CAM", "report": ["Our DFT code repeated one DD-RSH-CAM run for each charge that counts, on the structure that was picked from VASP's runs, with its own PAW files. Counting from the valence-band top, it has (0/−1) shallow, about 0.058 eV from the valence-band top by a hydrogen-like model (shallow, about 0.058 eV from the valence-band top by a hydrogen-like model). VASP's values are in brackets. Any hydrogen-like estimate comes from our DFT code's own mass. The gap, the step from the supercell's k-point to the true valence-band top and the permittivity weren't repeated. Our DFT code's orbitals weren't examined, so VASP's runs decide which states count. A shallow level is a hydrogen-like estimate, and the search for a deeper state wasn't repeated.", "VASP finds no donor level, and the states that our DFT code repeated give none.", "The repeat doesn't remove any doubt that the notes give."], "run_times": {"this_calculation": ["Our DFT code, DD-RSH-CAM single point, 2 runs (48 atoms, 1 k-point): 2.9 min and 3.0 min (charged cell) on 16 vCPUs (AMD EPYC).", "pydefect, finite-size charge corrections: 2 s on 4 vCPUs (Intel Xeon).", "Our DFT code, r²SCAN single point with band energies (8 atoms, 108 k-points, bands at 26 k-points): 8 s on 4 vCPUs (AMD EPYC).", "Together these used 94 vCPU-minutes."]}}], "notes_on_the_results": {"notes": ["Charges from +3 to −1 were calculated, in a supercell of 48 atoms whose images lie 9.6 Å apart. There, at one mean-value k-point, away from Γ, VASP relaxed 14 defect structures with PBEsol, and then, with r²SCAN, the best at each charge that the defect held. A relaxation stops, often at its first step in the second functional, once it is predicted to gain under 4 meV more in the first or 8 meV in the second, and that gain is counted. One that runs out of steps may have up to 50 meV left. The size correction (after Kumagai and Oba) uses a static permittivity of 11.9.", "VASP then ran DD-RSH-CAM on two of the defect's structures and on the perfect cell, with the atoms held. Those are the states that were stable in r²SCAN or might become so, and the hybrid hasn't tested any other charge. The valence-band top is the perfect cell's highest level, moved by r²SCAN's step from its k-point to the true top, and the gap of 2.2 eV is DD-RSH-CAM's by our DFT code. DD-RSH-CAM's share of exact exchange falls from 100% at short range to 10% at long range, which is the inverse of the crystal's electronic permittivity, and is half way between at 0.4 Å.", "As the Fermi level rises through the gap, the defect's charge goes from 0 to −1. (0/−1) is shallow: no deeper state of its hole was found, and a hydrogen-like model with a calculated band mass of 0.6 free-electron masses binds it by roughly 0.058 eV. No positive state was found to be stable in the gap.", "Counting from the valence-band top, the study from r²SCAN's energies, in HSE06's gap of 2.0 eV, has (0/−1) shallow, about 0.058 eV from the valence-band top by a hydrogen-like model.", "At a charge of −1, it has 4 P at 2.47 Å, where In had 4 P at 2.51 Å.", "In DD-RSH-CAM some of the charge is in a band at a charge of 0, so that state is left out.", "These further numbers aren't settled. A state at a charge of 0 isn't counted, since some of the charge is in a band. If it is counted, then by DD-RSH-CAM's own states, at 0 and −1, (0/−1) lies 0.15 eV inside the valence band. The energy of so spread a hole depends on the cell. At its one k-point, the perfect crystal's highest filled level lies 0.63 eV below the valence-band top, and the hole gains up to 0.19 eV by exchange with itself."]}, "run_times": {"this_property": ["Our DFT code, r²SCAN DFPT permittivity and Born charges with their ground state (8 atoms, 5×5×5 k-mesh, 7×7×7 k-mesh for the density and further k-points of its own for the field's response): 45 s on 4 vCPUs (AMD EPYC).", "Our DFT code, RPA@r²SCAN dielectric matrix at one q-point with its ground state (8 atoms, 4 k-points, 720 empty bands, 150 eV screening cutoff): 8 s on 16 vCPUs (AMD EPYC).", "Our DFT code, DD-RSH-CAM single point (8 atoms, 54 k-points): 18 s on 16 vCPUs (AMD EPYC).", "Our DFT code, DD-RSH-CAM's screened stand-in single point with band energies (8 atoms, 54 k-points, bands at 1 k-point): 25 s on 16 vCPUs (AMD EPYC).", "Our DFT code, r²SCAN single point (8 atoms, 54 k-points): 6 s on 4 vCPUs (AMD EPYC).", "Our DFT code, HSE06 single point with band energies (8 atoms, 54 k-points, bands at 1 k-point): 13 s on 16 vCPUs (AMD EPYC).", "Our DFT code, r²SCAN single point with band energies (8 atoms, 108 k-points, bands at 4 k-points): 6 s on 4 vCPUs (AMD EPYC).", "Our DFT code, r²SCAN DFPT Γ-point phonons, permittivity and Born charges with their ground state (8 atoms, 5×5×5 k-mesh, 7×7×7 k-mesh for the density and further k-points of its own for the field's response): 20 s on 16 vCPUs (AMD EPYC).", "pydefect, finite-size charge corrections, 16 runs: 2 to 3 s each on 4 vCPUs, summing to 38 s.", "Its runs, timed or not, include those on the perfect crystal, and the semilocal search for the defect's structures."]}}